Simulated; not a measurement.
{"formula": "VW2Se4S2", "space_group": "P3m1", "property": "magnetic ground state among collinear orders", "method": {"name": "r²SCAN+rVV10", "program": "dft", "known_error": "On metals of V to Ni other than oxides and halides in our tests, it told rightly whether a magnet has a net moment or is an antiferromagnet in 82 of 96, made strong magnets' net moments 14% too large on average, and gave moments to 13 of 22 that have no magnetic order. Its competing phases and elements may have used any of our builds. Put on one zero, their energies agreed within 0.13 meV per atom in nine of ten, but about one magnetic run in fifty ended in another state."}, "notes": ["The moments are spins alone, and a site's is that within a sphere whose radius is about 0.4 of its atom's shortest bond.", "A label such as S1 counts that element's sites, in the structure's order.", "The values with spin–orbit coupling rest on a further run, with no atom moved and the spins started along c. All the others leave it out.", "The polarisation is averaged over about 0.1 eV.", "Moments that are too large can reverse the polarisation's sign, as they do in iron.", "In our tests, without rVV10, r²SCAN made most magnetic metals' net moments too large, a few by over half. A weak moment can be several times too large, and even a large one may not be real."], "caution": "Some of these results are doubtful; see the notes after them.", "values": {"magnetic_order": "ferromagnetic", "kind_of_order_is_decided_in_this_method": false, "net_moment_μB_per_formula_unit": 1.03, "magnetisation_T": 0.066, "site_moments_μB": {"V": 1.01, "S1": -0.08, "S2": -0.08}, "spin_polarisation_at_fermi_level_percent": 22, "with_spin_orbit": {"sizes_of_spin_moments_μB": {"V": 1.01}, "net_spin_moment_μB_per_formula_unit": 1.04}, "without_it_on_the_same_k_points": {"sizes_of_spin_moments_μB": {"V": 1.0}, "net_spin_moment_μB_per_formula_unit": 1.03}, "list_of_orders": [{"order": "spins opposed in none of the V–V pairs at 3.27 Å, none at 5.66 Å and all at 19.74 Å", "energy_meV_per_magnetic_atom": 0.0}, {"order": "spins opposed in none of the V–V pairs at 3.27 Å, none at 5.66 Å and half at 19.74 Å", "energy_meV_per_magnetic_atom": 0.0}, {"order": "parallel spins", "energy_meV_per_magnetic_atom": 0}, {"order": "spins opposed in 1/3 of the V–V pairs at 3.27 Å, 2/3 at 5.66 Å and none at 19.74 Å (0.6 to 1.0 μB on V)", "energy_meV_per_magnetic_atom": 26}]}, "structure": {"cell": {"a": 3.267, "c": 19.731}, "sites": [["V", "1a", 0, 0, 0], ["W", "1a", 0, 0, 0.3481], ["W", "1b", "1/3", "2/3", 0.6815], ["Se", "1a", 0, 0, 0.5965], ["Se", "1a", 0, 0, 0.7665], ["Se", "1b", "1/3", "2/3", 0.2631], ["Se", "1b", "1/3", "2/3", 0.433], ["S", "1b", "1/3", "2/3", 0.0739], ["S", "1b", "1/3", "2/3", 0.926]], "relaxed_in": "r²SCAN+rVV10", "starting_structure": "a calculated one from the Alexandria database"}, "ground_state": {"method": "r²SCAN+rVV10", "program": "dft", "energy_above_hull_meV_per_atom": 52}, "notes_on_the_results": {"notes": ["By their coarse meshes of k-points, the list's energies can be several meV off.", "The magnetic order is undecided, since the lowest states are too close to rank with confidence. One of them has opposed spins and no net moment, and the values are for another.", "This is the lowest state found from 11 collinear starts. The list's distances and energies, per V, are from rougher runs with fewer k-points, on the structure relaxed from parallel spins. With the two compared states relaxed and with the full k-points, the best other state lies within 0.1 meV per V of it. The list leaves out further states, from +84 up.", "The ground state's bands, in r²SCAN+rVV10, touch or overlap only slightly, and that functional can close a real gap.", "Spin–orbit coupling takes the ground state's density of states at the Fermi level from 0.11 to 0.14 per eV per atom."]}}